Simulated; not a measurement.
{"formula": "ScAg4In", "space_group": "F-43m", "property": "electric field gradients and quadrupole couplings", "method": {"name": "r²SCAN", "program": "dft", "known_error": "In our tests on 74 crystals, 83 quadrupole couplings of various elements lay typically 10% from the measured ones, and within 25% four times in five, though small ones can be far off."}, "notes": ["The gradients are for atoms at rest. Vzz is the tensor's principal value of largest size.", "Spin–orbit coupling is left out, which can move the gradients at and beside In. In our tests it moved some heavy elements' by next to nothing, and Bi's in Bi₂Se₃ by over half."], "values": {"sites": {"Sc": {"Vzz_1e21_V_per_m2": 0.0}, "Ag": {"Vzz_1e21_V_per_m2": -9.74, "asymmetry": 0.0, "Vzz_axis": "along ⟨111⟩"}, "In": {"Vzz_1e21_V_per_m2": 0.0}}}, "structure": {"cell": {"a": 7.719}, "sites": [["Sc", "4a", 0, 0, 0], ["Ag", "16e", 0.6253, 0.6253, 0.6253], ["In", "4c", 0.25, 0.25, 0.25]], "relaxed_in": "r²SCAN", "starting_structure": "a calculated one from the Alexandria database"}, "ground_state": {"method": "r²SCAN", "program": "dft", "energy_above_hull_meV_per_atom": 88, "magnetic_order": "none"}, "notes_on_the_results": {"notes": ["Among the atoms of Ag, Vzz lies along 4 different directions.", "By Löwdin's projections, Ag's d orbitals hold 9.82 electrons, and dxy + dx²−y² − (dxz + dyz)/2 − dz² is −0.01, with z along the axis of Vzz. These counts move charge from anions to cations, so they compare only between sites with like neighbours, and to about 0.03 electron. A positive imbalance makes Vzz more positive, but uneven p orbitals, which aren't counted, often outweigh it."]}, "run_times": {"this_property": ["r²SCAN single point with electric field gradients, 2 runs (6 atoms): 19 s (12×12×12 k-mesh) and 31 s (15×15×15 k-mesh) on 4 vCPUs (Intel Xeon).", "r²SCAN single point (6 atoms, 9×9×9 k-mesh): 12 s on 4 vCPUs (Intel Xeon).", "Together these used 4.1 vCPU-minutes."]}}